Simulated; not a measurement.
{"formula": "HfTiO4", "space_group": "I-4m2", "property": "surface energy and band edges", "of": {"face": "(1 0 1)", "terminations": ["O, with Hf at 0.77 Å beneath it as cut", "O, with Ti at 0.71 Å beneath it as cut"]}, "method": {"name": "r²SCAN on a slab, with HSE06 for the band edges that are marked so", "program": "dft", "known_error": "In our tests on ten faces, ionisation energies were on average 0.4 eV off in HSE06 and 0.8 in r²SCAN, and up to 1.1 and 1.7 too low (MgO), and seven faces' affinities 0.3 and 0.4 eV off on average, and up to 0.9 and 1.2; the surface energy is untested."}, "notes": ["The cut breaks 4.8 Hf–O (2.02 Å) and 4.8 Ti–O (1.98 Å) bonds per nm², for the two new faces together.", "The slab's two sides differ, so its energy and stress are their means, and any pair of numbers is in the order of the terminations.", "The slab is bare and stoichiometric. A learned potential (PET-OMat) chose its cut and starting positions, from which r²SCAN relaxed it, with its middle held. A reconstruction may have been missed.", "The values leave out spin–orbit coupling.", "The remaining notes are on the crystal's structure and ground state.", "The gap in r²SCAN is typically 20 to 30% too narrow, by our tests."], "caution": "Some of these results are doubtful; see the notes after them.", "values": {"mean_surface_energy_J_per_m2": 0.83, "ionisation_energy_eV": [6.31, 7.99], "electron_affinity_eV": [3.68, 5.36], "ionisation_energy_hse06_eV": [7.01, 8.72], "electron_affinity_hse06_eV": [3.24, 4.95], "mean_tensile_surface_stress_averaged_over_directions_N_per_m": 1.2, "outer_atoms_move_out_from_slab_middle_A": [{"O": -0.09}, {"O": -0.04}]}, "structure": {"cell": {"a": 3.889, "c": 10.081}, "sites": [["Hf", "2a", 0, 0, 0], ["Ti", "2c", 0, 0.5, 0.25], ["O", "4e", 0, 0, 0.2131], ["O", "4f", 0, 0.5, 0.0546]], "relaxed_in": "r²SCAN", "starting_structure": "a calculated one from the Open Quantum Materials Database", "slab": {"atoms": 36, "thickness_A": 21.8, "surface_cell": {"a": 3.89, "b": 5.74, "gamma": 109.8}}}, "ground_state": {"method": "r²SCAN", "program": "dft", "energy_above_hull_meV_per_atom": 46, "magnetic_order": "none"}, "notes_on_the_results": {"notes": ["The surface stress isn't converged with thickness: a thinner slab gives 1.8 N/m.", "The remaining notes are on the crystal's structure and ground state.", "Another structure of this formula, one from the Materials Project in space group P1, lies 17 meV per atom below the crystal."]}, "run_times": {"this_property": ["The learned potential PET-OMat, first guess at the structure, which DFT may not use (6 atoms): 9 s on 4 vCPUs (Intel Xeon).", "The learned potential PET-OMat, screening and relaxations of candidate slabs, 3 runs (at most 128 atoms): from 73 s (1 face) to 5.5 min (12 faces) on 16 vCPUs (AMD EPYC), summing to 8.0 min.", "r²SCAN relaxation in a fixed cell, 6 runs (cell with vacuum): from 10 s (18 atoms, 25 k-points, 5 steps) to 45 s (54 atoms, 10 k-points, 9 steps) on 16 vCPUs (AMD EPYC), summing to 2.2 min.", "r²SCAN single point, 11 runs: from 7 s (6 atoms, 180 k-points) to 43 s (36 atoms, 12 k-points, cell with vacuum) on 4 vCPUs (AMD EPYC), summing to 4.1 min.", "r²SCAN single point, 3 runs (cell with vacuum): from 22 s to 33 s (both of those: 36 atoms, 36 k-points) on 16 vCPUs, summing to 80 s.", "r²SCAN single point with band energies, 3 runs (cell with vacuum): from 22 s (24 atoms, 36 k-points, bands at 39 k-points) to 53 s (36 atoms, 36 k-points, bands at 43 k-points) on 16 vCPUs (AMD EPYC), summing to 2.1 min.", "r²SCAN single point with band energies (6 atoms, 147 k-points, bands at 1 k-point): 5 s on 4 vCPUs (AMD EPYC).", "HSE06 single point with band energies (6 atoms, 147 k-points, bands at 4 k-points): 11 s on 16 vCPUs (AMD EPYC).", "HSE06 single point, 3 runs (cell with vacuum): from 28 s (18 atoms, 16 k-points) to 74 s (36 atoms, 8 k-points) on 16 vCPUs (AMD EPYC), summing to 2.4 min.", "Together these used 4.6 vCPU-hours.", "These runs were for 3 cuts of its faces together."]}}